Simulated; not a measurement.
{"formula": "Bi2O2Te", "space_group": "I4/mmm", "property": "surface energy and band edges", "of": {"face": "(1 0 1)", "termination": "half a plane of Te, with O at 0.95 Å beneath it as cut"}, "method": {"name": "r²SCAN on a slab, with HSE06 for the band edges that are marked so", "program": "dft", "known_error": "In our tests on ten faces, ionisation energies were on average 0.4 eV off in HSE06 and 0.8 in r²SCAN, and up to 1.1 and 1.7 too low (MgO), and seven faces' affinities 0.3 and 0.4 eV off on average, and up to 0.9 and 1.2; the surface energy is untested."}, "notes": ["The cut leaves half of one plane on each side, and a face that ends in a whole plane can have very different values.", "The cut breaks 15.0 Bi–Te (3.44 Å) and 7.5 Bi–O (2.34 Å) bonds per nm², for the two new faces together.", "The slab is bare and stoichiometric. A learned potential (PET-OMat) chose its cut and starting positions, from which r²SCAN relaxed it, with its middle held. A reconstruction may have been missed.", "The remaining notes are on the crystal's structure and ground state.", "Without spin–orbit coupling, the gap in r²SCAN of a compound of Pb, Bi or Po can be far wider than the real one, as it is in PbTe and Bi₂Te₃.", "With spin–orbit coupling a gap in r²SCAN is usually too narrow, so it needn't be nearer the real one than the gap without."], "caution": "Some of these results are doubtful; see the notes after them.", "structure": {"cell": {"a": 3.989, "c": 12.79}, "sites": [["Bi", "4e", 0, 0, 0.3458], ["O", "4d", 0, 0.5, 0.25], ["Te", "2a", 0, 0, 0]], "relaxed_in": "r²SCAN", "starting_structure": "a calculated one from the Materials Project", "slab": {"atoms": 60, "thickness_A": 22.8, "surface_cell": {"a": 6.99, "b": 7.98, "gamma": 73.4}}}, "values": {"surface_energy_J_per_m2": 0.51, "ionisation_energy_eV": 5.11, "electron_affinity_eV": 4.97, "ionisation_energy_hse06_eV": 5.24, "electron_affinity_hse06_eV": 4.94, "gap_at_face_eV": 0.13, "tensile_surface_stress_averaged_over_directions_N_per_m": -1.0, "outer_atoms_move_out_from_slab_middle_A": {"Te": 0.1}}, "ground_state": {"method": "r²SCAN", "program": "dft", "energy_above_hull_meV_per_atom": 0, "magnetic_order": "none"}, "notes_on_the_results": {"notes": ["The values leave out spin–orbit coupling, which takes the crystal's gap from 0.13 to 0.00 eV, and can move both band edges. If it inverts the bands, the real face may have states that cross the gap.", "Another cut of this face gives 0.43 J/m²."]}, "run_times": {"this_property": ["The learned potential PET-OMat, first guess at the structure, which DFT may not use (5 atoms): 9 s on 4 vCPUs (AMD EPYC).", "The learned potential PET-OMat, screening and relaxations of candidate slabs, 3 runs (at most 128 atoms): from 37 s (1 face) to 2.6 min (12 faces) on 16 vCPUs (AMD EPYC), summing to 4.0 min.", "r²SCAN relaxation in a fixed cell, 8 runs (cell with vacuum): from 29 s (20 atoms, 18 k-points, 6 steps) to 3.1 min (60 atoms, 12 k-points, 4 steps) on 16 vCPUs, summing to 13 min.", "r²SCAN single point, 8 runs (cell with vacuum): from 12 s (20 atoms, 64 k-points) to 4.7 min (60 atoms, 20 k-points) on 16 vCPUs, summing to 8.3 min.", "r²SCAN single point, 8 runs: from 10 s (5 atoms, 576 k-points) to 78 s (20 atoms, 32 k-points, cell with vacuum) on 4 vCPUs, summing to 5.1 min.", "r²SCAN single point with band energies, 4 runs (cell with vacuum): from 40 s (30 atoms, 64 k-points, bands at 32 k-points) to 2.7 min (35 atoms, 32 k-points, bands at 35 k-points) on 16 vCPUs (AMD EPYC), summing to 7.1 min.", "r²SCAN single point with band energies, 2 runs (5 atoms, bands at 1 k-point): 2 s (147 k-points) and 3 s (243 k-points) on 4 vCPUs (AMD EPYC).", "HSE06 single point with band energies (5 atoms, 147 k-points, bands at 4 k-points): 21 s on 16 vCPUs (AMD EPYC).", "HSE06 single point, 4 runs (cell with vacuum): from 2.4 min (20 atoms, 15 k-points) to 24 min (40 atoms, 9 k-points) on 16 vCPUs (AMD EPYC), summing to 35 min.", "Together these used 19 vCPU-hours.", "These runs were for 4 cuts of its faces together."]}}